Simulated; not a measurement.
{"formula": "La2MgFeO6", "space_group": "C2/m", "property": "effective masses", "method": {"name": "r²SCAN+U without spin–orbit coupling or phonons, as the bare bands' conductivity masses, averaged over each edge's carriers at 300 K", "program": "The DFT code and BoltzTraP2 26.3.1", "known_error": "We have no test on magnets or on bands as narrow as its electrons' and holes', whose masses depend strongly on the functional and the U, and whose real carriers often hop as small polarons."}, "notes": ["A carrier's mass is the harmonic mean over directions.", "The distance to the next band is the least at one k-point, among the states within 0.1 eV of the edge.", "The masses are averaged over magnetic domains.", "The moments are held in their order, which a real crystal may have lost at 300 K. Another order, even of nearly the same energy, can halve or double a heavy mass.", "Values are capped at 50 mₑ. A heavier mass is only rough, and the interpolation's noise can make it far too light.", "These masses can depend strongly on the U, and with the same U two codes differed by a quarter in one of our tests. Real carriers in such a crystal may hop as small polarons, which are left out.", "The remaining notes are on the crystal's structure and ground state.", "In our tests on oxides, the gap in r²SCAN with a U missed measured ones by 0.5 eV on average, and was about as often too wide as too narrow.", "r²SCAN+U can choose the wrong magnetic order, or give one to a crystal that really has none."], "caution": "Some of these results are doubtful; see the notes after them.", "structure": {"cell": {"a": 9.619, "b": 5.406, "c": 5.503, "beta": 123.24}, "sites": [["La", "4i", 0.2472, 0, 0.7437], ["Mg", "2a", 0, 0, 0], ["Fe", "2d", 0, 0.5, 0.5], ["O", "4i", 0.2471, 0, 0.1685], ["O", "8j", 0.0422, 0.2588, 0.3063]], "relaxed_in": "r²SCAN+U (U = 2.5 eV on Fe)", "starting_structure": "a calculated one from the Materials Project"}, "values": {"electron_mass_mₑ": 33, "electron_masses_by_direction_mₑ": {"at 19° from c": 23, "along b": 29, "at 19° from the normal to the bc plane": "over 50"}, "electron_density_of_states_mass_mₑ": 22, "effective_density_of_conduction_states_at_300_K_per_cm3": 2.7e+21, "distance_to_the_next_conduction_band_of_its_spin_eV": 1.0, "hole_mass_mₑ": 6.4, "hole_masses_by_direction_mₑ": {"at 19° from [101]": 3.7, "along b": 8.9, "at 16° from [10−1]": 11}, "hole_density_of_states_mass_mₑ": 11, "effective_density_of_valence_states_at_300_K_per_cm3": 9.6e+20, "distance_to_the_next_valence_band_of_its_spin_eV": 0.52}, "ground_state": {"method": "r²SCAN+U", "program": "dft", "energy_above_hull_meV_per_atom": 15, "magnetic_order": "antiferromagnetic"}, "notes_on_the_results": {"notes": ["Electrons: 23.0 mₑ at 19° from c, 28.7 along b and 82 at 19° from the normal to the bc plane, with a harmonic mean of 33.1. Their density-of-states mass, with all bands and valleys, is 22.4 mₑ. At the edge's own wavevector, the next band of its spin lies 1.18 eV higher. Among the states within 0.1 eV of the edge, that vertical distance falls to about 1.00 eV.", "The gap of these bands, 1.11 eV, is well under HSE06's, 2.31, but HSE06 can overstate the gaps of such compounds, so either may be the nearer.", "The magnetic cell is twice as large as the crystal's primitive cell. That folds the bands, so the next band can be the same one, brought from another wavevector.", "The remaining notes are on the crystal's structure and ground state.", "The crystal's relaxation began in space group R-3 with 10 atoms in the primitive cell, and didn't keep that symmetry.", "Against the structure on which the magnetic orders were first compared, the lowest one's relaxation strains the crystal by up to 3.6% and shifts atoms by up to 0.27 Å."]}, "run_times": {"this_property": ["r²SCAN+U single point with band energies, 6 runs (20 atoms, 168 k-points, spin-polarised): from 19 s (bands at 2 k-points) to 2.9 min (bands at 304 k-points) on 16 vCPUs (Intel Xeon), summing to 8.1 min.", "BoltzTraP2, band interpolation and Boltzmann transport (20 atoms, 4 bands, 636 irreducible k-points): 9 s on 4 vCPUs (AMD EPYC).", "Together these used 2.2 vCPU-hours."]}}